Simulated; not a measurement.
{"formula": "W3Mo", "space_group": "P4/mmm", "property": "Raman spectrum", "method": {"name": "harmonic modes at Γ, from force constants by perturbation theory in r²SCAN", "program": "The DFT code, with our own scripts for the modes and their symmetries", "known_error": "In our tests on 8 metals, half of 23 measured Raman lines were met within 2.1%, but three were 13 to 15% off."}, "notes": ["The k-points can move a metal's low modes far: in our tests a denser mesh raised one by half in one metal, and made a large imaginary one real in another.", "The values leave out spin–orbit coupling."], "structure": {"cell": {"a": 4.475, "c": 3.164}, "sites": [["W", "1a", 0, 0, 0], ["W", "2e", 0, 0.5, 0.5], ["Mo", "1c", 0.5, 0.5, 0]], "relaxed_in": "r²SCAN", "starting_structure": "a calculated one from the Alexandria database"}, "values": {"lines_allowed_by_symmetry": 0, "strongest_line_cm-1": null, "strongest_line_percent_of_area": null, "strongest_line_efficiency_1e-9_per_cm_per_sr": 0, "total_efficiency_1e-9_per_cm_per_sr": 0, "lines": [], "optical_modes_by_where_symmetry_allows_them": {"infrared": "2A2u + 3Eu", "neither Raman nor infrared": "B2u"}}, "ground_state": {"method": "r²SCAN", "program": "dft", "energy_above_hull_meV_per_atom": 3, "magnetic_order": "none"}, "notes_on_the_results": {"notes": ["There is no first-order Raman line. Weaker scattering by pairs of phonons isn't calculated.", "A separate calculation of its harmonic spectrum, by frozen waves, found no imaginary mode at its own wavevectors."]}, "run_times": {"this_property": ["r²SCAN DFPT Γ-point phonons with their ground state (4 atoms, 3,146 k-points): 4.0 min on 16 vCPUs (AMD EPYC)."]}}